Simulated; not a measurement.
{"formula": "CsCaP3O9", "space_group": "Pnma", "property": "relaxed structure and formation energy", "method": {"name": "r²SCAN", "program": "dft", "known_error": "On oxides and halides in our tests, it missed measured formation enthalpies by 0.07 eV per atom and volumes by 1% on average. Its competing phases and elements may have used any of our builds. Put on one zero, their energies agreed within 0.13 meV per atom in nine of ten, but about one magnetic run in fifty ended in another state."}, "notes": ["A learned potential took the relaxation's first steps, and DFT finished it. No distortion of lower symmetry was looked for, except any that an order of spins or orbitals brings, so the crystal may be unstable against one.", "The hull is built from a list of measured and predicted phases of these elements, in the same method. Most of those were relaxed by a learned potential and then loosely by DFT, which in a few left the potential's cell as it was.", "A label such as P1 counts that element's sites, in the structure's order.", "The formation energy is relative to bcc Cs, fcc Ca, black P (measured enthalpies usually start from red P or else from white P, which lies higher) and O₂ molecules.", "Our list of phases has no other structure of this formula, so none was compared.", "The gap in r²SCAN is typically 20 to 30% too narrow, by our tests."], "values": {"formation_energy_eV_per_atom": -2.645, "energy_above_hull_meV_per_atom": 0, "cohesive_energy_eV_per_atom": 5.39, "band_gap_eV": 6.11, "gap_is_direct": false, "least_direct_gap_eV": 6.23, "density_g_per_cm3": 2.83, "volume_Å3_per_atom": 17.19, "magnetic_order": "none", "dimensions_of_bonding": 3, "is_polar": false, "nearest_neighbours_Å": {"P–O": 1.47, "Ca–O": 2.28, "Cs–O": 3.16}, "neighbours": {"Cs": "13 O at 3.16 to 3.81 Å [2 more O at 4.47 Å]", "Ca": "6 O at 2.28 to 2.36 Å [CaO₆ octahedron, angles 83 to 98°]", "P1 and P2": "4 O at 1.47 to 1.62 Å", "O1": "1 P at 1.47 Å and 1 Ca at 2.28 Å", "O2": "2 P at 1.62 Å (136° apart) and 2 Cs at 3.42 Å", "O3": "1 P at 1.49 Å, 1 Ca at 2.36 Å and 3 Cs (1 at 3.16 and 2 at 3.81 Å)", "O4": "1 P at 1.49 Å, 1 Ca at 2.35 Å and 2 Cs at 3.21 and 3.25 Å", "O5": "1 P at 1.48 Å, 1 Ca at 2.32 Å and 1 Cs at 3.22 Å", "O6": "2 P at 1.61 and 1.62 Å (126° apart) and 1 Cs at 3.65 Å"}, "shortest_distances_of_other_pairs_Å": {"Cs–P": 3.95}, "lowest_mixture_of_other_formulas": [{"formula": "CaP2O6", "space_group": "Cc", "share_of_atoms": 0.643, "formation_energy_eV_per_atom": -2.721}, {"formula": "CsPO3", "space_group": "P2_1/c", "share_of_atoms": 0.357, "formation_energy_eV_per_atom": -2.452, "structure_is_from": "the Materials Project"}], "energy_above_that_mixture_meV_per_atom": -20}, "measured": ["Measured at an unlisted temperature: a = 9.829 Å, b = 7.564 Å and c = 12.790 Å (Zatovsky et al., Acta Crystallographica E, 2006; COD 2211655). The relaxed volume is 1.2% larger. In the measured cell, the relaxed fractional coordinates put every atom within 0.09 Å of its measured place.", "Measured: volume 16.98 Å³/atom (293 K, diffraction)."], "structure": {"cell": {"a": 9.978, "b": 7.581, "c": 12.726}, "sites": [["Cs", "4c", 0.1075, 0.25, 0.0861], ["Ca", "4c", 0.4874, 0.25, 0.7231], ["P", "4c", 0.2133, 0.25, 0.5423], ["P", "8d", 0.2498, 0.0526, 0.3517], ["O", "4c", 0.1122, 0.25, 0.6267], ["O", "4c", 0.2886, 0.25, 0.3146], ["O", "4c", 0.3593, 0.25, 0.5675], ["O", "8d", 0.1218, 0.0443, 0.8659], ["O", "8d", 0.1463, 0.5184, 0.2795], ["O", "8d", 0.1817, 0.0861, 0.4646]], "relaxed_in": "r²SCAN", "before_relaxation": {"source": "a measured one from the Crystallography Open Database", "space_group": "Pnma", "cell": {"a": 9.829, "b": 7.564, "c": 12.79}, "sites": [["Cs", "4c", 0.1118, 0.25, 0.0847], ["Ca", "4c", 0.4866, 0.25, 0.7216], ["P", "4c", 0.2074, 0.25, 0.5418], ["P", "8d", 0.2482, 0.0531, 0.3524], ["O", "4c", 0.1039, 0.25, 0.6242], ["O", "4c", 0.2892, 0.25, 0.3172], ["O", "4c", 0.354, 0.25, 0.5682], ["O", "8d", 0.1227, 0.0442, 0.867], ["O", "8d", 0.1456, 0.5162, 0.2791], ["O", "8d", 0.1775, 0.085, 0.4644]]}}, "notes_on_the_results": {"notes": ["Through its 6 O, Ca shares corners with 6 P. Through its 4 O, each P shares corners with 2 Ca and 2 P (P–O–P 126 to 136°). That count leaves out Cs.", "The relaxed crystal is itself among the listed phases, one from the Materials Project, and the Materials Project or the COD lists a sample in its space group.", "No moments survive from a start with parallel spins.", "The band gap is indirect, from the zone-boundary point k = (0, 0.5, 0) to Γ. The least direct gap lies at Γ. Here k is in the reciprocal axes of the conventional cell."]}, "run_times": {"relaxation_and_ground_state": ["The learned potential PET-MAD, first guess at the structure, which DFT may not use (56 atoms): 18 s on 4 vCPUs (AMD EPYC).", "r²SCAN single point, 2 runs (56 atoms): 17 s (12 k-points, spin-polarised) and 20 s (54 k-points) on 16 vCPUs (AMD EPYC).", "r²SCAN relaxation (56 atoms, 12 k-points, 6 steps): 20 s on 16 vCPUs (AMD EPYC).", "r²SCAN single point with band energies, 2 runs (56 atoms, 12 k-points): 27 s (bands at 19 k-points) and 58 s (bands at 48 k-points) on 16 vCPUs (AMD EPYC).", "Together these used 39 vCPU-minutes."]}}